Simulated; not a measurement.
{"material": "amorphous SiO₂/largely crystalline HfO₂ with an oxide layer of 50% Ga and 50% Yb", "family": "dipole layers between amorphous silica and largely crystalline hafnia", "design": {"dopant": "Ga", "codopant": "Yb", "share": 50}, "added_cations_1e14_per_cm2": {"Ga": 3.63, "Yb": 3.63}, "method": "Learned potentials made this structure. NEP89 quenched the two films, and PET-MAD relaxed them, and then, with every mass set to 25 u, melted the middle of the stack at 5000 K, held it at 3200 K for 4.5 ps, cooled it to 1400 K in 9 ps and then to 100 K, and relaxed it. r²SCAN in VASP at 420 eV (PAW, Γ point, dipole correction) then relaxed it for up to 12 steps, towards 0.12 eV/Å. Atoms tagged 0 stayed where the potentials put them, and those tagged 2 moved as one body. A threshold shift is the vacuum step of a blank, which is the same stack with a layer of HfO₂, less this stack's. The learned potential is poor for open 4f shells, so it melted Lu in place of Yb, and only the DFT relaxation tells the two apart. There Yb is trivalent, with its 4f electrons held in the core, so their levels are left out of the gap. Our DFT code has no PAW file of Eu, Gd or Yb with 4f in the core, so VASP calculated these cells. The undoped ones are our DFT code's.", "check_against_measurements": "This method missed its check: for six elements, differences between mean shifts were 0.32 V off, where 0.25 was allowed and predicting no change gives 0.44. That supports a large change's direction, and not its size. The other quantities are unchecked. No measured shift was compared for Ga. No measured shift was compared for Yb.", "limits": "There is no silicon channel, gate metal or fixed charge, and the layer was put at the interface by hand. The potentials have no explicit long-range electrostatics. PET-MAD's energies favour large dipoles more than r²SCAN's do, so it probably exaggerates differences between layers. The slab's free faces can set its gap. The melt's height is fixed by an assumed volume for each oxide, which the added thickness mostly repeats.", "note": "This is one small glass. Its step scatters from glass to glass by 0.6 to 1.2 V, depending on the layer, so only the mean of many is a prediction. A state's shares are of its weight inside VASP's PAW spheres, and another division would give other shares.", "zero_of_the_shifts": "The blank only adds HfO₂ to HfO₂, which should shift nothing, yet its vacuum step lies 0.26 ± 0.05 V from that of the stack with no layer, for an unknown cause. So the zero of these shifts is unsure by about that much, and those from the blank were mostly more negative than the measured ones.", "threshold_shift_of_all_cells_V": {"mean": 0.029, "standard_error": 0.077, "cells": 128, "mean_from_the_stack_with_no_layer": 0.294}, "r2SCAN": {"vacuum_step_hafnia_less_silica_eV": -2.756, "slab_gap_eV": 3.695, "highest_filled_state_shares": {"O": 0.95, "Si": 0.01, "Hf": 0.0, "Yb": 0.04, "Ga": 0.0}, "lowest_empty_state_shares": {"O": 0.14, "Si": 0.0, "Hf": 0.85, "Yb": 0.01, "Ga": 0.0}, "threshold_shift_V": 1.387, "largest_force_left_eV_per_angstrom": 0.177, "dopants": {"Ga": {"effective_coordination_number": 3.79, "oxygen_bond_angstrom": 1.843, "share_of_its_oxygens_on_Si": 0.62, "share_of_its_oxygens_on_Hf": 0.38}, "Yb": {"effective_coordination_number": 5.19, "oxygen_bond_angstrom": 2.186, "share_of_its_oxygens_on_Si": 0.58, "share_of_its_oxygens_on_Hf": 0.53}}, "Si_O_Si_bridges": 39, "oxygens_on_one_Si": 18, "O_O_bonds": 0}, "structure_from_the_learned_potentials": {"cell_angstrom": [10.5, 10.5, 29.0], "elements": "O O Si O O O O Si Si O O Si O O O Si O O Si Si Si O O Si O O O Si O O Si Si O O O O O Si Si O O O Si Si O O Si O O Si O O O O O O O O O Si O Si Si O O O O Si Si O O Si Hf O O O Hf Hf O O O Hf O Hf O Hf Hf O O Hf Hf O O O O Hf O O O O Hf Hf O Hf Hf O O O O O O O O O Hf Hf Hf Hf O O O O O Hf O O Hf O O O O Hf O O O Hf Hf O O O Hf O O O Yb O Yb O O O Ga Ga Yb O O Yb O Ga O Ga O O O O", "tags": "10001011101011000110110111110011001110110101000100010101111001010000100011221212111121222222212221121212211211221112122212211111111212221122122111111111111111111111", "positions_angstrom": [[8.294, 9.251, 13.22], [0.514, 7.755, 8.099], [7.578, 5.099, 6.138], [5.448, 2.96, 7.492], [9.845, 0.202, 11.376], [6.96, 9.418, 5.92], [7.696, 9.556, 10.57], [6.368, 4.944, 14.609], [2.635, 0.55, 9.571], [1.35, 4.02, 5.553], [1.234, 6.241, 11.999], [0.034, 3.964, 6.538], [1.248, 1.324, 9.844], [2.701, 3.766, 18.372], [3.249, 5.728, 5.784], [6.077, 6.374, 8.391], [7.47, 6.648, 5.564], [9.969, 6.161, 9.915], [10.138, 1.309, 10.184], [3.808, 7.034, 6.548], [6.181, 2.241, 11.768], [3.828, 5.767, 11.721], [5.039, 7.69, 5.719], [8.503, 9.475, 14.842], [1.947, 4.792, 16.241], [5.211, 9.314, 10.0], [6.183, 1.23, 10.554], [4.191, 2.686, 13.824], [6.71, 7.757, 7.824], [0.316, 5.029, 7.729], [6.474, 10.32, 9.797], [4.041, 9.122, 11.121], [4.504, 6.445, 7.922], [2.979, 3.756, 7.625], [4.634, 2.331, 12.347], [3.201, 0.012, 11.016], [0.116, 3.533, 17.849], [4.164, 3.02, 8.449], [10.098, 6.567, 11.478], [9.851, 8.15, 11.525], [4.05, 3.232, 5.301], [2.001, 5.955, 9.499], [5.555, 2.891, 5.885], [8.885, 9.44, 11.685], [9.461, 0.794, 8.732], [3.743, 1.508, 8.857], [9.966, 0.881, 7.202], [9.636, 2.697, 10.789], [0.534, 10.145, 6.89], [2.902, 4.169, 6.033], [2.411, 9.718, 8.629], [6.165, 6.272, 9.98], [6.595, 4.036, 5.373], [5.151, 3.779, 14.614], [0.008, 2.388, 6.925], [7.875, 7.493, 18.1], [6.979, 9.456, 15.627], [2.758, 3.369, 14.097], [2.942, 7.98, 10.741], [0.559, 6.25, 8.74], [9.084, 4.483, 5.972], [10.067, 7.081, 16.26], [1.488, 8.949, 7.543], [4.409, 3.806, 9.806], [8.576, 0.774, 6.392], [6.12, 1.372, 5.71], [6.996, 5.216, 7.673], [7.029, 0.372, 6.646], [2.526, 6.451, 10.939], [2.605, 8.134, 6.657], [6.599, 0.377, 8.271], [6.583, 7.89, 6.2], [4.288, 3.778, 19.602], [3.039, 9.084, 19.949], [6.489, 5.562, 23.691], [1.57, 0.314, 21.885], [6.741, 5.777, 18.012], [2.681, 9.061, 22.167], [7.678, 0.281, 18.266], [9.347, 3.813, 21.687], [4.982, 0.13, 17.542], [1.505, 5.054, 14.329], [0.051, 2.166, 20.038], [1.572, 5.488, 18.271], [4.046, 2.064, 23.655], [6.57, 9.104, 17.702], [0.094, 0.311, 23.272], [4.1, 0.315, 21.691], [9.295, 2.064, 23.646], [2.684, 2.064, 22.176], [7.931, 5.562, 22.163], [9.294, 5.567, 23.643], [6.49, 9.057, 23.692], [0.12, 7.246, 17.82], [1.238, 2.062, 23.699], [5.345, 0.308, 23.276], [4.097, 3.811, 21.692], [0.15, 5.515, 19.704], [8.082, 2.161, 19.964], [6.816, 3.81, 21.884], [4.143, 7.376, 19.397], [5.344, 7.309, 23.27], [3.292, 6.463, 14.468], [5.345, 3.81, 23.277], [7.932, 2.061, 22.169], [4.467, 1.42, 14.871], [2.867, 5.688, 19.97], [1.567, 3.812, 21.886], [6.326, 5.51, 16.113], [5.616, 9.11, 19.612], [9.344, 7.311, 21.68], [6.817, 0.31, 21.882], [5.377, 7.446, 17.74], [5.364, 5.55, 19.503], [9.432, 3.842, 19.578], [0.092, 3.812, 23.275], [9.306, 0.437, 19.559], [2.681, 5.564, 22.169], [1.236, 5.564, 23.693], [9.348, 0.316, 21.684], [0.304, 0.288, 18.312], [4.095, 7.309, 21.685], [6.489, 2.058, 23.696], [4.344, 0.178, 19.638], [2.852, 1.798, 19.961], [2.629, 1.572, 16.899], [1.365, 1.952, 18.522], [8.114, 5.647, 19.989], [10.429, 3.916, 14.239], [2.843, 6.983, 17.713], [7.351, 2.31, 16.349], [0.092, 7.311, 23.267], [8.751, 9.05, 20.058], [1.564, 7.312, 21.875], [4.047, 9.06, 23.642], [7.931, 9.061, 22.161], [6.823, 2.211, 18.253], [7.936, 3.98, 18.129], [6.815, 7.311, 21.874], [1.238, 9.059, 23.692], [9.343, 7.2, 19.518], [9.296, 9.062, 23.637], [4.045, 5.564, 23.647], [7.724, 4.13, 14.351], [3.588, 3.432, 16.397], [0.916, 6.914, 15.319], [6.837, 1.085, 14.833], [9.206, 5.744, 16.307], [7.228, 1.784, 12.902], [3.086, 9.204, 15.566], [2.697, 7.514, 15.897], [5.352, 4.924, 10.816], [9.09, 3.698, 15.992], [6.037, 6.037, 13.477], [9.194, 5.677, 12.388], [8.81, 3.662, 12.474], [5.388, 1.98, 19.755], [3.652, 0.233, 16.182], [6.642, 3.79, 11.517], [4.523, 6.977, 13.197], [5.249, 3.547, 17.782], [4.63, 8.672, 12.566], [9.351, 8.376, 15.642], [8.898, 0.51, 15.001]]}, "structure_after_r2SCAN": {"cell_angstrom": [10.5, 10.5, 29.0], "elements": "O O Si O O O O Si Si O O Si O O O Si O O Si Si Si O O Si O O O Si O O Si Si O O O O O Si Si O O O Si Si O O Si O O Si O O O O O O O O O Si O Si Si O O O O Si Si O O Si Hf O O O Hf Hf O O O Hf O Hf O Hf Hf O O Hf Hf O O O O Hf O O O O Hf Hf O Hf Hf O O O O O O O O O Hf Hf Hf Hf O O O O O Hf O O Hf O O O O Hf O O O Hf Hf O O O Hf O O O Yb O Yb O O O Ga Ga Yb O O Yb O Ga O Ga O O O O", "tags": "10001011101011000110110111110011001110110101000100010101111001010000100011221212111121222222212221121212211211221112122212211111111212221122122111111111111111111111", "positions_angstrom": [[8.2, 9.354, 13.143], [0.514, 7.755, 8.099], [7.578, 5.099, 6.138], [5.448, 2.96, 7.492], [9.829, 0.206, 11.335], [6.96, 9.418, 5.92], [7.665, 9.544, 10.512], [6.267, 5.035, 14.455], [2.623, 0.565, 9.551], [1.35, 4.02, 5.553], [1.21, 6.27, 11.993], [0.034, 3.964, 6.538], [1.243, 1.346, 9.828], [2.512, 3.994, 18.186], [3.249, 5.728, 5.784], [6.077, 6.374, 8.391], [7.47, 6.648, 5.564], [9.967, 6.166, 9.919], [10.138, 1.314, 10.158], [3.808, 7.034, 6.548], [6.13, 2.285, 11.656], [3.796, 5.793, 11.676], [5.039, 7.69, 5.719], [8.366, 9.689, 14.732], [1.765, 5.006, 16.058], [5.156, 9.294, 9.948], [6.098, 1.186, 10.532], [4.043, 2.847, 13.666], [6.71, 7.757, 7.824], [0.316, 5.029, 7.729], [6.427, 10.293, 9.764], [4.002, 9.158, 11.088], [4.504, 6.445, 7.922], [2.979, 3.756, 7.625], [4.59, 2.448, 12.241], [3.178, 0.051, 11.006], [-0.059, 3.781, 17.674], [4.164, 3.02, 8.449], [10.065, 6.591, 11.47], [9.793, 8.161, 11.543], [4.05, 3.232, 5.301], [1.995, 5.96, 9.491], [5.555, 2.891, 5.885], [8.839, 9.469, 11.632], [9.461, 0.794, 8.732], [3.743, 1.508, 8.857], [9.966, 0.881, 7.202], [9.628, 2.707, 10.749], [0.534, 10.145, 6.89], [2.902, 4.169, 6.033], [2.411, 9.718, 8.629], [6.168, 6.324, 9.982], [6.595, 4.036, 5.373], [5.03, 3.9, 14.488], [0.008, 2.388, 6.925], [7.688, 7.71, 17.905], [6.833, 9.651, 15.51], [2.631, 3.588, 13.896], [2.883, 8.016, 10.76], [0.559, 6.25, 8.74], [9.084, 4.483, 5.972], [9.908, 7.268, 16.036], [1.488, 8.949, 7.543], [4.419, 3.816, 9.798], [8.576, 0.774, 6.392], [6.12, 1.372, 5.71], [6.996, 5.216, 7.673], [7.029, 0.372, 6.646], [2.502, 6.477, 10.918], [2.605, 8.134, 6.657], [6.599, 0.377, 8.271], [6.583, 7.89, 6.2], [4.091, 4.009, 19.389], [2.831, 9.316, 19.74], [6.296, 5.804, 23.461], [1.377, 0.556, 21.655], [6.544, 6.001, 17.824], [2.488, 9.303, 21.937], [7.433, 0.511, 18.135], [9.153, 4.054, 21.456], [4.744, 0.276, 17.341], [1.309, 5.202, 14.122], [-0.14, 2.409, 19.843], [1.389, 5.708, 18.063], [3.853, 2.306, 23.425], [6.38, 9.317, 17.541], [-0.099, 0.553, 23.042], [3.907, 0.557, 21.461], [9.102, 2.306, 23.416], [2.49, 2.306, 21.946], [7.738, 5.803, 21.933], [9.1, 5.809, 23.412], [6.297, 9.299, 23.461], [-0.047, 7.401, 17.606], [1.044, 2.304, 23.469], [5.152, 0.55, 23.046], [3.904, 4.053, 21.462], [-0.039, 5.748, 19.508], [7.899, 2.41, 19.771], [6.623, 4.052, 21.654], [3.942, 7.597, 19.189], [5.151, 7.551, 23.039], [3.194, 6.564, 14.364], [5.151, 4.052, 23.047], [7.739, 2.303, 21.939], [4.253, 1.595, 14.738], [2.666, 5.926, 19.77], [1.374, 4.054, 21.656], [6.203, 5.683, 15.926], [5.404, 9.336, 19.431], [9.151, 7.553, 21.45], [6.624, 0.552, 21.652], [5.196, 7.661, 17.555], [5.159, 5.778, 19.304], [9.258, 4.09, 19.383], [-0.101, 4.054, 23.044], [9.105, 0.674, 19.341], [2.488, 5.806, 21.939], [1.043, 5.806, 23.463], [9.155, 0.558, 21.454], [0.085, 0.558, 18.088], [3.902, 7.551, 21.455], [6.296, 2.3, 23.465], [4.142, 0.394, 19.415], [2.649, 2.032, 19.76], [2.432, 1.799, 16.743], [1.167, 2.2, 18.329], [7.928, 5.896, 19.783], [10.332, 3.952, 14.183], [2.659, 7.196, 17.526], [7.209, 2.498, 16.241], [-0.101, 7.553, 23.036], [8.598, 9.282, 19.83], [1.37, 7.554, 21.644], [3.854, 9.302, 23.411], [7.738, 9.303, 21.931], [6.638, 2.471, 18.099], [7.759, 4.226, 17.96], [6.622, 7.553, 21.644], [1.045, 9.301, 23.461], [9.163, 7.429, 19.291], [9.103, 9.304, 23.407], [3.852, 5.806, 23.417], [7.599, 4.184, 14.212], [3.401, 3.653, 16.202], [0.738, 7.093, 15.07], [6.654, 1.277, 14.735], [9.031, 5.943, 16.056], [7.17, 1.839, 12.801], [2.778, 9.412, 15.36], [2.512, 7.69, 15.682], [5.345, 4.971, 10.793], [8.941, 3.873, 15.861], [5.979, 6.076, 13.268], [9.228, 5.668, 12.413], [8.756, 3.644, 12.394], [5.173, 2.192, 19.543], [3.392, 0.42, 15.997], [6.665, 3.806, 11.387], [4.452, 7.031, 13.103], [5.07, 3.791, 17.6], [4.607, 8.742, 12.532], [9.235, 8.636, 15.562], [8.711, 0.735, 14.864]]}, "run_times": ["melt and quench of 2 cells with the learned potential PET-MAD, 64 runs (164 atoms): 2,583 to 5,877 s each on 4 vCPUs (AMD EPYC, Intel Xeon).", "r²SCAN relaxation in VASP, 128 runs (164 atoms): 961 to 6,635 s each on 16 vCPUs (AMD EPYC, Intel Xeon).", "HSE06 single point in VASP, 4 runs (164 atoms): 1,147 to 1,885 s each on 16 vCPUs (AMD EPYC, Intel Xeon)."]}